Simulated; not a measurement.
{"material": "amorphous SiO₂/largely crystalline HfO₂ with an oxide layer of 75% Pr and 25% Zr", "family": "dipole layers between amorphous silica and largely crystalline hafnia", "design": {"dopant": "Zr", "codopant": "Pr", "share": 75}, "added_cations_1e14_per_cm2": {"Pr": 5.44, "Zr": 1.81}, "method": "Learned potentials made this structure. NEP89 quenched the two films, and PET-MAD relaxed them, and then, with every mass set to 25 u, melted the middle of the stack at 5000 K, held it at 3200 K for 4.5 ps, cooled it to 1400 K in 9 ps and then to 100 K, and relaxed it. r²SCAN in our DFT code at 500 eV (PAW, Γ point, dipole correction) then relaxed it for up to 12 steps, towards 0.12 eV/Å. Atoms tagged 0 stayed where the potentials put them, and those tagged 2 moved as one body. The undoped stacks' and crystalline oxides' values were calculated beforehand in our DFT code, with the same PAW files. A threshold shift is the vacuum step of a blank, which is the same stack with a layer of HfO₂, less this stack's. The learned potential is poor for open 4f shells, so it melted La in place of Pr, and only the DFT relaxation tells the two apart. There Pr is trivalent, with its 4f electrons held in the core, so their levels are left out of the gap.", "check_against_measurements": "This method missed its check: for six elements, differences between mean shifts were 0.32 V off, where 0.25 was allowed and predicting no change gives 0.44. That supports a large change's direction, and not its size. The other quantities are unchecked. No measured shift was compared for Pr. No measured shift was compared for Zr.", "limits": "There is no silicon channel, gate metal or fixed charge, and the layer was put at the interface by hand. The potentials have no explicit long-range electrostatics. PET-MAD's energies favour large dipoles more than r²SCAN's do, so it probably exaggerates differences between layers. The slab's free faces can set its gap. The melt's height is fixed by an assumed volume for each oxide, which the added thickness mostly repeats.", "note": "This is one small glass. Its step scatters from glass to glass by 0.6 to 1.2 V, depending on the layer, so only the mean of many is a prediction. A state's shares are as our DFT code divides it among the atoms, and another division would give other shares.", "caution": "Some of these results are doubtful; see the notes after them.", "zero_of_the_shifts": "The blank only adds HfO₂ to HfO₂, which should shift nothing, yet its vacuum step lies 0.26 ± 0.05 V from that of the stack with no layer, for an unknown cause. So the zero of these shifts is unsure by about that much, and those from the blank were mostly more negative than the measured ones.", "threshold_shift_of_all_cells_V": {"mean": -0.411, "standard_error": 0.062, "cells": 128, "mean_from_the_stack_with_no_layer": -0.146}, "r2SCAN": {"vacuum_step_hafnia_less_silica_eV": -1.394, "slab_gap_eV": 3.693, "highest_filled_state_shares": {"Si": 0.04, "O": 0.93, "Hf": 0.0, "Pr": 0.02, "Zr": 0.0}, "lowest_empty_state_shares": {"Si": 0.0, "O": 0.38, "Hf": 0.62, "Pr": 0.0, "Zr": 0.0}, "threshold_shift_V": -0.438, "largest_force_left_eV_per_angstrom": 0.077, "dopants": {"Pr": {"effective_coordination_number": 4.96, "oxygen_bond_angstrom": 2.372, "share_of_its_oxygens_on_Si": 0.54, "share_of_its_oxygens_on_Hf": 0.5}, "Zr": {"effective_coordination_number": 5.25, "oxygen_bond_angstrom": 2.067, "share_of_its_oxygens_on_Si": 0.6, "share_of_its_oxygens_on_Hf": 0.4}}, "Si_O_Si_bridges": 40, "oxygens_on_one_Si": 16, "O_O_bonds": 0}, "structure_from_the_learned_potentials": {"cell_angstrom": [10.5, 10.5, 29.0], "elements": "Si O O O O Si O Si O O O O O O O O Si O O O O Si Si O Si Si Si Si O O O O O O O O O Si O O O Si Si O O O Si O Si Si Si Si O O Si O O O O O O O Si Si O O Si Si O Si O O Hf O O O Hf O O Hf O Hf Hf Hf O O O Hf Hf Hf O O O O O O O O O O O Hf O Hf Hf O O O Hf Hf O Hf O Hf O O O O O Hf Hf O O O O O Hf O O O O Hf Hf O Hf O O O O O O O Hf Hf O O Pr Pr O Pr O O O O Pr O O Pr Pr O Zr O O O Zr", "tags": "111110011001101000000000011101110111111111001001100110110110101100000001212111111121211212121212122122221121111111212222212221112212211122221222111111111111111111111", "positions_angstrom": [[2.748, 9.725, 10.94], [5.077, 1.828, 12.385], [8.091, 8.71, 12.511], [10.082, 7.216, 11.542], [4.033, 0.011, 10.264], [8.188, 0.898, 6.739], [1.486, 5.811, 5.09], [4.174, 9.814, 13.597], [9.906, 5.398, 13.571], [5.612, 6.841, 7.087], [10.018, 4.666, 8.35], [8.661, 3.477, 10.918], [1.946, 3.514, 13.741], [2.063, 1.444, 7.71], [8.972, 9.192, 10.142], [3.98, 1.221, 5.762], [5.26, 0.381, 6.332], [0.76, 6.857, 7.406], [5.217, 0.581, 7.933], [10.128, 4.132, 5.843], [8.543, 2.496, 7.066], [6.962, 6.324, 7.885], [1.515, 7.2, 6.0], [6.756, 0.891, 5.927], [4.861, 9.972, 9.041], [0.322, 6.449, 12.748], [9.904, 2.404, 10.817], [10.089, 0.489, 13.251], [9.312, 0.175, 5.765], [2.944, 10.119, 12.555], [7.627, 5.754, 12.19], [1.536, 5.5, 12.164], [3.102, 7.544, 6.213], [0.023, 9.661, 12.391], [5.524, 9.326, 12.796], [5.92, 6.79, 14.373], [6.296, 9.405, 9.664], [1.876, 3.899, 12.153], [1.567, 10.427, 9.985], [10.304, 1.658, 9.387], [6.258, 5.751, 9.196], [4.852, 3.389, 12.307], [1.259, 4.335, 5.804], [4.125, 8.691, 8.348], [1.792, 5.659, 9.544], [7.865, 5.227, 7.02], [2.407, 1.551, 6.08], [8.303, 5.301, 15.588], [9.83, 5.033, 15.168], [0.943, 5.465, 8.227], [9.067, 4.085, 7.099], [7.79, 9.148, 9.028], [6.021, 3.938, 11.312], [0.387, 9.993, 7.629], [9.436, 8.7, 11.611], [0.8, 3.061, 11.335], [1.448, 0.438, 5.384], [9.404, 1.382, 12.032], [4.828, 6.642, 11.866], [7.754, 7.709, 8.318], [1.983, 2.45, 16.193], [8.077, 10.421, 8.084], [7.523, 4.16, 11.941], [1.105, 2.637, 14.861], [0.643, 8.482, 5.447], [5.111, 9.277, 6.008], [0.287, 9.986, 6.006], [4.492, 8.036, 6.891], [2.027, 2.975, 5.346], [0.948, 0.635, 8.631], [1.867, 4.512, 7.307], [4.745, 0.506, 14.558], [8.184, 9.627, 22.371], [8.363, 2.646, 20.207], [4.303, 9.62, 23.857], [6.326, 7.491, 19.096], [9.722, 0.867, 19.717], [3.746, 8.16, 17.892], [3.136, 0.833, 18.188], [4.985, 7.724, 16.206], [3.596, 6.2, 15.838], [4.515, 7.968, 19.778], [0.349, 0.865, 23.468], [1.787, 9.643, 18.475], [7.068, 0.878, 22.088], [8.514, 4.228, 18.156], [0.188, 6.085, 16.046], [5.6, 0.873, 23.482], [7.469, 6.09, 18.176], [2.941, 6.111, 22.377], [6.216, 4.729, 19.055], [1.494, 9.613, 23.896], [8.396, 9.598, 20.184], [4.303, 6.114, 23.859], [3.571, 6.115, 20.081], [1.495, 6.11, 23.896], [0.997, 7.454, 13.802], [6.748, 6.126, 23.91], [1.498, 2.612, 23.895], [1.035, 7.581, 18.991], [4.353, 4.37, 21.894], [0.351, 7.864, 23.473], [4.349, 0.868, 21.896], [0.35, 4.363, 23.471], [1.781, 2.564, 18.513], [0.402, 9.728, 19.987], [4.306, 2.622, 23.851], [5.674, 9.744, 19.873], [7.044, 2.696, 18.484], [9.767, 8.003, 19.76], [0.615, 0.873, 18.164], [4.49, 0.865, 19.728], [5.641, 2.527, 19.973], [9.735, 4.198, 19.752], [9.596, 0.877, 21.884], [3.079, 2.566, 20.232], [9.6, 7.872, 21.889], [4.353, 7.863, 21.899], [9.553, 9.627, 23.842], [5.6, 4.373, 23.484], [8.186, 6.126, 22.377], [1.198, 8.972, 16.688], [7.071, 7.875, 22.091], [6.749, 2.624, 23.904], [6.746, 9.624, 23.901], [8.26, 0.912, 18.267], [4.428, 4.235, 19.757], [6.296, 3.264, 16.478], [1.822, 0.863, 22.08], [9.554, 6.121, 23.85], [0.811, 4.395, 18.519], [8.184, 2.627, 22.373], [2.939, 9.614, 22.378], [3.156, 9.578, 20.194], [7.082, 9.678, 18.408], [8.819, 6.117, 20.076], [9.598, 4.375, 21.888], [1.827, 7.862, 22.087], [7.071, 4.38, 22.093], [1.823, 4.362, 22.082], [6.415, 9.059, 16.642], [9.556, 2.623, 23.844], [5.602, 7.87, 23.486], [2.939, 2.615, 22.374], [3.466, 3.831, 18.041], [7.441, 3.443, 13.44], [2.086, 6.1, 17.53], [6.876, 0.758, 13.171], [4.84, 4.157, 13.788], [4.336, 1.915, 16.271], [5.773, 1.002, 18.006], [10.278, 3.474, 15.275], [8.696, 7.997, 17.984], [6.133, 6.1, 16.725], [3.314, 6.487, 13.638], [2.808, 8.148, 10.824], [0.782, 1.263, 14.033], [3.96, 6.294, 9.819], [10.042, 8.425, 15.553], [3.406, 3.861, 11.598], [6.5, 7.361, 12.573], [8.98, 0.087, 14.341], [0.396, 2.513, 20.063], [3.839, 8.608, 14.657], [6.465, 4.705, 15.041]]}, "structure_after_r2SCAN": {"cell_angstrom": [10.5, 10.5, 29.0], "elements": "Si O O O O Si O Si O O O O O O O O Si O O O O Si Si O Si Si Si Si O O O O O O O O O Si O O O Si Si O O O Si O Si Si Si Si O O Si O O O O O O O Si Si O O Si Si O Si O O Hf O O O Hf O O Hf O Hf Hf Hf O O O Hf Hf Hf O O O O O O O O O O O Hf O Hf Hf O O O Hf Hf O Hf O Hf O O O O O Hf Hf O O O O O Hf O O O O Hf Hf O Hf O O O O O O O Hf Hf O O Pr Pr O Pr O O O O Pr O O Pr Pr O Zr O O O Zr", "tags": "111110011001101000000000011101110111111111001001100110110110101100000001212111111121211212121212122122221121111111212222212221112212211122221222111111111111111111111", "positions_angstrom": [[2.725, 9.691, 10.881], [5.297, 1.531, 12.26], [8.051, 8.476, 12.394], [10.07, 7.011, 11.402], [3.994, 0.016, 10.228], [8.188, 0.898, 6.739], [1.486, 5.811, 5.09], [4.144, 9.495, 13.441], [9.801, 5.267, 13.495], [5.612, 6.841, 7.087], [10.018, 4.666, 8.35], [8.656, 3.278, 10.791], [1.933, 3.318, 13.686], [2.063, 1.444, 7.71], [8.988, 9.128, 10.103], [3.98, 1.221, 5.762], [5.26, 0.381, 6.332], [0.76, 6.857, 7.406], [5.217, 0.581, 7.933], [10.128, 4.132, 5.843], [8.543, 2.496, 7.066], [6.962, 6.324, 7.885], [1.515, 7.2, 6.0], [6.756, 0.891, 5.927], [4.861, 9.972, 9.041], [0.288, 6.185, 12.591], [9.845, 2.178, 10.78], [10.07, 0.246, 13.162], [9.312, 0.175, 5.765], [2.907, 10.008, 12.504], [7.695, 5.629, 11.785], [1.453, 5.165, 12.026], [3.102, 7.544, 6.213], [0.02, 9.425, 12.311], [5.446, 9.007, 12.559], [5.988, 6.441, 14.1], [6.295, 9.396, 9.655], [1.87, 3.584, 12.074], [1.536, 10.426, 9.988], [10.236, 1.563, 9.307], [6.254, 5.773, 9.198], [4.897, 3.056, 12.189], [1.259, 4.335, 5.804], [4.125, 8.691, 8.348], [1.787, 5.631, 9.538], [7.865, 5.227, 7.02], [2.407, 1.551, 6.08], [8.34, 5.154, 15.62], [9.828, 4.791, 15.073], [0.943, 5.465, 8.227], [9.067, 4.085, 7.099], [7.791, 9.146, 9.012], [6.009, 3.742, 11.218], [0.387, 9.993, 7.629], [9.423, 8.491, 11.522], [0.774, 2.719, 11.327], [1.448, 0.438, 5.384], [9.312, 1.131, 11.968], [4.729, 6.33, 11.698], [7.754, 7.709, 8.318], [1.968, 2.171, 16.033], [8.077, 10.421, 8.084], [7.53, 4.029, 11.751], [1.063, 2.401, 14.736], [0.643, 8.482, 5.447], [5.111, 9.277, 6.008], [0.287, 9.986, 6.006], [4.492, 8.036, 6.891], [2.027, 2.975, 5.346], [0.948, 0.635, 8.631], [1.867, 4.512, 7.307], [4.787, 0.11, 14.435], [8.289, 9.175, 22.022], [8.464, 2.187, 19.872], [4.408, 9.168, 23.509], [6.486, 7.105, 18.707], [9.816, 0.429, 19.383], [3.843, 7.757, 17.609], [3.24, 0.436, 17.851], [5.029, 7.351, 15.921], [3.674, 5.806, 15.594], [4.687, 7.542, 19.445], [0.454, 0.414, 23.119], [1.904, 9.229, 18.173], [7.174, 0.426, 21.739], [8.662, 3.737, 17.805], [0.334, 5.738, 15.894], [5.706, 0.421, 23.133], [7.624, 5.634, 17.759], [3.046, 5.659, 22.028], [6.384, 4.298, 18.718], [1.599, 9.161, 23.547], [8.496, 9.152, 19.839], [4.408, 5.663, 23.51], [3.711, 5.681, 19.713], [1.601, 5.659, 23.547], [1.05, 7.164, 13.604], [6.854, 5.675, 23.561], [1.604, 2.16, 23.546], [1.145, 7.181, 18.678], [4.458, 3.919, 21.545], [0.456, 7.412, 23.124], [4.454, 0.416, 21.547], [0.456, 3.912, 23.123], [1.869, 2.143, 18.249], [0.496, 9.297, 19.676], [4.411, 2.171, 23.502], [5.8, 9.326, 19.525], [7.168, 2.241, 18.131], [9.871, 7.574, 19.412], [0.716, 0.463, 17.876], [4.609, 0.437, 19.374], [5.771, 2.087, 19.636], [9.826, 3.757, 19.42], [9.701, 0.426, 21.536], [3.211, 2.135, 19.906], [9.706, 7.42, 21.54], [4.459, 7.411, 21.55], [9.659, 9.175, 23.494], [5.705, 3.921, 23.135], [8.292, 5.675, 22.028], [1.36, 8.647, 16.392], [7.176, 7.423, 21.742], [6.854, 2.173, 23.555], [6.851, 9.173, 23.552], [8.368, 0.458, 17.914], [4.602, 3.808, 19.425], [6.398, 2.877, 16.189], [1.928, 0.412, 21.731], [9.66, 5.67, 23.501], [0.943, 3.985, 18.28], [8.29, 2.176, 22.024], [3.044, 9.162, 22.03], [3.294, 9.147, 19.865], [7.191, 9.226, 18.046], [8.916, 5.683, 19.698], [9.703, 3.923, 21.539], [1.932, 7.41, 21.738], [7.176, 3.928, 21.744], [1.928, 3.911, 21.733], [6.521, 8.647, 16.268], [9.662, 2.171, 23.496], [5.707, 7.419, 23.137], [3.044, 2.163, 22.025], [3.604, 3.431, 17.739], [7.557, 3.476, 13.306], [2.247, 5.66, 17.344], [6.9, 0.235, 13.145], [4.838, 3.763, 13.699], [4.371, 1.668, 16.027], [5.857, 0.594, 17.643], [10.203, 3.207, 15.106], [8.842, 7.614, 17.601], [6.096, 5.709, 16.496], [3.251, 6.114, 13.453], [2.823, 8.125, 10.703], [0.764, 1.051, 13.881], [3.92, 6.362, 9.637], [10.099, 8.067, 15.365], [3.394, 3.452, 11.547], [6.443, 7.074, 12.288], [9.02, -0.224, 14.278], [0.486, 2.075, 19.774], [3.82, 8.222, 14.407], [6.475, 4.408, 14.839]]}, "notes_on_the_results": {"known_limit": "Where our DFT code holds a lanthanide's 4f shell in the core, it uses pslibrary's PAW files with an added f projector. That projector was set by agreement with VASP, so a repeat in VASP isn't wholly independent. "}, "run_times": ["melt and quench of 2 cells with the learned potential PET-MAD, 64 runs (165 atoms): 2,134 to 5,197 s each on 4 vCPUs (AMD EPYC, Intel Xeon).", "r²SCAN relaxation in our DFT code, 128 runs (165 atoms): 143 to 984 s each on 16 vCPUs (AMD EPYC, Intel Xeon).", "HSE06 single point in our DFT code, 4 runs (165 atoms): 661 to 1,002 s each on 16 vCPUs (AMD EPYC, Intel Xeon)."]}